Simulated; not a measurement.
{"material": "amorphous Ta₅₃Bi₄₇ oxide", "nominal_atomic_percent": {"Bi": 15.51, "O": 67.0, "Ta": 17.49}, "how_its_cells_were_made": "The learned potential PET-MAD-S 1.6 cooled 6 melts of about 101 atoms (starting temperature 4100 to 4500 K) at 91 to 99 K/ps, with its pressure corrected to DFT's, to 45% of their starting temperature, and then to 300 K in a few ps. VASP, in r²SCAN+rVV10 without spin, then relaxed each glass's atoms and volume at 0 K. Springs kept the hot anions from pairing. So fast a quench leaves more disorder than a real glass has, and the composition may really crystallise or unmix.", "cell": "Number 3 of 6. One cell's values scatter about the glass's.", "atoms_in_the_cell": {"Bi": 16, "O": 69, "Ta": 18}, "structure": {"method": "A learned potential's quench, last relaxed in r²SCAN+rVV10 by our DFT code.", "cubic_cell_side_angstrom": 11.572, "positions_angstrom": {"Bi": [[10.73, 7.33, 0.47], [8.57, 5.45, 3.37], [2.58, 11.42, 6.1], [3.4, 6.14, 3.88], [8.37, 8.95, 9.97], [6.12, 0.54, 7.54], [8.14, 8.42, 6.2], [7.74, 1.47, 2.84], [1.4, 11.02, 10.72], [1.17, 4.08, 5.69], [8.26, 4.55, 10.1], [0.93, 0.95, 2.86], [6.96, 8.15, 1.67], [1.91, 4.19, 0.2], [5.38, 4.31, 1.41], [4.27, 9.86, 3.62]], "O": [[5.8, 4.76, 10.97], [11.14, 10.94, 2.91], [9.18, 6.71, 7.16], [5.12, 11.29, 2.18], [8.41, 3.48, 2.29], [1.05, 6.35, 8.98], [9.42, 2.74, 7.36], [8.5, 7.77, 0.32], [3.37, 7.75, 7.65], [2.8, 8.19, 4.66], [2.81, 4.2, 9.45], [5.44, 8.48, 9.35], [3.49, 6.75, 10.26], [3.03, 5.77, 1.2], [4.05, 9.88, 6.09], [5.32, 7.29, 0.32], [10.61, 9.23, 1.33], [6.91, 5.96, 2.11], [6.56, 9.72, 11.49], [2.58, 11.11, 3.99], [3.56, 2.99, 0.55], [9.36, 9.33, 7.77], [4.73, 1.85, 8.65], [7.51, 4.59, 8.0], [5.03, 6.01, 5.22], [4.93, 5.64, 8.42], [5.27, 3.6, 6.37], [4.59, 1.0, 5.64], [0.09, 1.67, 4.83], [7.34, 6.68, 9.74], [2.01, 1.29, 9.81], [7.65, 5.21, 5.67], [0.02, 7.89, 6.89], [7.41, 2.52, 9.89], [9.98, 1.5, 2.11], [4.89, 0.45, 11.1], [10.11, 3.42, 11.27], [8.66, 10.53, 2.43], [3.19, 3.97, 4.48], [9.85, 9.7, 5.23], [10.48, 0.31, 6.86], [10.23, 5.26, 1.92], [0.91, 9.91, 5.81], [8.79, 7.9, 3.25], [8.52, 1.15, 4.87], [11.55, 0.41, 0.38], [3.59, 9.46, 11.14], [2.53, 5.16, 6.91], [0.63, 3.24, 1.79], [9.67, 10.4, 10.82], [6.82, 11.4, 9.56], [8.27, 0.67, 0.41], [3.79, 1.91, 3.06], [6.62, 9.94, 6.95], [0.46, 10.38, 8.61], [11.14, 5.19, 6.81], [2.28, 2.4, 7.06], [1.34, 6.1, 4.75], [6.16, 2.99, 3.81], [6.17, 7.43, 6.97], [4.6, 10.67, 8.47], [1.36, 7.94, 0.23], [6.01, 2.19, 0.96], [10.29, 7.64, 9.83], [9.77, 3.74, 5.12], [9.96, 5.0, 8.85], [3.59, 8.41, 2.15], [2.55, 0.28, 1.01], [11.57, 8.2, 3.65]], "Ta": [[4.14, 1.12, 1.38], [3.0, 2.45, 8.75], [6.84, 1.19, 10.95], [9.98, 1.83, 5.73], [2.86, 6.09, 8.45], [4.61, 2.68, 4.74], [1.02, 7.99, 5.16], [10.85, 6.64, 8.27], [3.15, 7.67, 0.47], [11.0, 10.11, 7.14], [4.97, 8.89, 7.44], [10.3, 3.37, 1.47], [5.56, 6.47, 10.16], [9.93, 11.15, 0.95], [6.0, 5.31, 6.69], [9.98, 9.41, 3.37], [9.2, 4.61, 6.84], [5.14, 10.19, 10.38]]}}, "density": {"method": "The volume that VASP's r²SCAN+rVV10 gave after the learned potential's quench.", "known_error": "It was 4% from the measured density (root mean square) in 45 oxide glasses and dense films.", "g_per_cm3": 8.26}, "thermal_conductivity": {"method": "Calculated by the harmonic theory of Allen and Feldman, in r²SCAN+rVV10 without spin, by our plane-wave PAW DFT code. That relaxed the cell's atoms again at its volume, to 0.003 eV/Å, and found its force constants by perturbation theory, at 500 eV and Γ. They were interpolated to 4×4×4 wavevectors, with the long-ranged forces of the Born charges. A mode's diffusivity sums its couplings to the others by the heat flux, and we gave that sum's delta function a Gaussian's standard deviation of 0.91 meV, which is four spacings of the lower half of the modes. The modes have Bose–Einstein statistics, and the structure is frozen at every temperature. Anharmonicity, the long free paths of sound waves, any electrons' heat and a film's interfaces are left out.", "known_error": "It usually reads low, and it failed its check on films. For about 55 bulk oxide glasses at room temperature, it gave a median 0.8 of the measured value, and 0.65 to 1.1 for eight in ten. About a quarter of those were measured as diffusivities, which we multiplied by our own heat capacities. For 19 oxide and nitride films the median was 0.8 too, but that range was 0.5 to 1.6, and it predicted the changes between one laboratory's films no better than assuming none. In–Zn and In–Ga–Zn oxides read 0.45 to 0.75, and no oxide of Hf or Zr could be checked. Other temperatures are nearly unchecked, and the cold values can be much lower still, as Si₃N₄'s was at 100 K.", "at_300_k_w_per_m_k": 0.595, "along_x_y_and_z_at_300_k_w_per_m_k": [0.561, 0.648, 0.575], "by_temperature_w_per_m_k": {"100 K": 0.309, "150 K": 0.415, "200 K": 0.495, "250 K": 0.553, "300 K": 0.595, "400 K": 0.649, "500 K": 0.679, "600 K": 0.698}}, "dielectric_response": {"method": "Perturbation theory in r²SCAN+rVV10 by our DFT code, on a shifted 2×2×2 mesh, with the ions' part from the harmonic modes at Γ. One soft mode can dominate that part in a cell.", "known_error": "These weren't themselves checked against measurements. In 356 oxide cells both constants were a median 2% above those of a method in VASP, whose static constant erred by about 25% against measured oxides. That one was 1.6 to 1.8 times too high for five of nine films with much La or Zr, and only 0.4 to 0.6 of the four highest measured constants, those of Nb₂O₅, SrTa₂O₆, LaLuO₃ and a bismuth borate.", "electronic_dielectric_constant": 4.79, "static_dielectric_constant": 27.1, "mean_born_charges_e": {"Bi": 4.47, "O": -2.61, "Ta": 6.01}}, "run_times": ["r²SCAN+rVV10 relaxation, perturbation theory with a field and Allen–Feldman sums in our DFT code (103 atoms): 796 s on 16 vCPUs (AMD EPYC)."]}